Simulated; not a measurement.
{"formula": "IrAs3", "space_group": "Im-3", "property": "the elastic constants, and the bulk, shear and Young's moduli", "method": {"name": "small strains, starting from the crystal as relaxed in r²SCAN+D4", "program": "our DFT code", "run_in": "r²SCAN+D4", "as_run": ["Our DFT code strained the relaxed crystal, in r²SCAN+D4."], "in_general": "The cell is strained slightly along each independent direction, its atoms are relaxed, and the elastic constants are read from the stresses, in the ground state's own method and magnetic order. The moduli are Hill's means for a dense polycrystal at 0 K. They say how a perfect crystal gives at first, and nothing of when it yields or breaks. Our DFT code, VASP or ABINIT gives the forces and stresses, and our own scripts fit the constants to them. Outside our DFT code they also relax the atoms, and they correct VASP's stress for its cutoff."}, "notes": ["Our DFT code strained the relaxed crystal, in r²SCAN+D4."], "values": {"bulk_modulus_in_GPa": 148, "shear_modulus_in_GPa": 99, "Young's_modulus_in_GPa": 242}, "structure": {"cell": {"a": 8.486}, "sites": [["Ir", "8c", 0.25, 0.25, 0.25], ["As", "24g", 0, 0.145, 0.348]], "relaxed_in": "r²SCAN+D4", "starting_structure": "a measured one from the Crystallography Open Database"}, "notes_on_the_results": {"notes": ["Elastic constants in GPa (atoms relaxed under strains of about 1%): C₁₁ = 292, C₁₂ = 75.8, C₄₄ = 93.1.", "A polycrystal, by Hill's mean: bulk modulus 148 GPa, shear modulus 98.7 GPa, Young's modulus 242 GPa, Poisson's ratio 0.23.", "A scan of these strained cells with the program dftd4 found no sharp step in D4."]}, "run_times": {"this_calculation": ["Our DFT code, r²SCAN+D4 relaxation in a fixed cell for the elastic constants, 3 runs (16 atoms, 9×9×9 k-mesh): from 10 s (1 step) to 2.5 min (5 steps) on 16 vCPUs (AMD EPYC), summing to 4.4 min.", "dftd4, D4 dispersion coefficients under strain (16 atoms): 2 s on 4 vCPUs (AMD EPYC).", "Together these used 70 vCPU-minutes."]}}